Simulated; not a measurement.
{"formula": "PbSnTe2", "space_group": "R3m", "property": "point defect", "of": {"defect": "interstitial Pb"}, "method": {"name": "r²SCAN+rVV10 supercell at one k-point, searched from several starting structures in PBEsol, corrected for its size, and set against HSE06's band edges", "program": "VASP 6.6.1, with our DFT code for the band edges and the permittivity, and pydefect 0.10.1 for the correction", "known_error": "This sort of defect wasn't checked systematically, but donors' levels deeper than 0.1 eV were 0.4 eV from measured ones on average, and anion vacancies' 0.6 eV; formation energies were 0.5 eV off for Schottky and Frenkel pairs, nearly all in halides, and a like calculation of neutral oxygen vacancies was 0.8 eV off."}, "notes": ["Charges from +4 to 0 were calculated, in a supercell of 48 atoms whose images lie 12.2 Å apart. There, at one mean-value k-point, away from Γ, VASP relaxed 23 defect structures with PBEsol, and then, with r²SCAN+rVV10, the best at each charge that the defect held. A relaxation stops, often at its first step in the second functional, once it is predicted to gain under 4 meV more in the first or 8 meV in the second, and that gain is counted. One that runs out of steps may have up to 50 meV left. The size correction (after Kumagai and Oba) uses a static permittivity of 37 to 45 by axis.", "Only its likeliest places were calculated, so a lower one may have been missed. Only the nearest neighbours are listed, so longer bonds may be left out.", "The remaining notes are on the crystal's structure and ground state.", "Without spin–orbit coupling, the gap in r²SCAN+rVV10 of a compound of Pb, Bi or Po can be far wider than the real one, as it is in PbTe and Bi₂Te₃.", "With spin–orbit coupling a gap in r²SCAN+rVV10 is usually too narrow, so it needn't be nearer the real one than the gap without."], "caution": "Some of these results are doubtful; see the notes after them.", "values": {"host_band_gap_eV": 0.53, "stable_charges": [0], "further_charges_may_be_stable": true, "transition_levels": [], "formation_energy_with_fermi_level_at_valence_band_top_eV": {"+2": 1.14, "0": 0.92}, "formation_energy_with_fermi_level_in_mid_gap_eV": 0.92, "growth_for_these_energies": {"favours_the_defect": "most", "chemical_potentials_from_elements_at_0_K_eV": {"Pb": -0.41}, "in_equilibrium_with": ["the phases into which the crystal would decompose, in its place", "elemental Sn", "solid PbTe from the Materials Project", "solid SnTe from the Materials Project"]}, "opposite_growth": {"chemical_potentials_from_elements_at_0_K_eV": {"Pb": -0.91}, "in_equilibrium_with": ["the phases into which the crystal would decompose, in its place", "solid PbTe from the Materials Project", "solid SnTe from the Materials Project", "solid Sn₄Te₅ (structure by analogy)"], "adds_to_formation_energy_eV": 0.5}}, "structure": {"cell": {"a": 4.42, "c": 24.235}, "sites": [["Pb", "3a", 0, 0, 0], ["Sn", "3a", 0, 0, 0.172], ["Te", "3a", 0, 0, 0.5937], ["Te", "3a", 0, 0, 0.7713]], "relaxed_in": "r²SCAN+rVV10", "starting_structure": "a calculated one from the Alexandria database"}, "ground_state": {"method": "r²SCAN+rVV10", "program": "our DFT code", "energy_above_hull_meV_per_atom": 58, "magnetic_order": "none"}, "notes_on_the_results": {"notes": ["Aligned by the mean electrostatic potential, HSE06's valence-band top lies 0.09 eV below r²SCAN+rVV10's, and its conduction-band bottom 0.10 eV above r²SCAN+rVV10's, whose gap is 0.34 eV with the supercell's settings. Spin–orbit coupling is left out, and may narrow that gap by up to about 1 eV. Unless it is said below, a deep level stays put while those edges move, so its depth changes by that edge's shift.", "The defect is neutral at every Fermi level, with no level in the gap. No positive state was found to be stable in the gap (though the crossing (+2/0) lies only 0.11 eV inside the valence band).", "At a charge of 0, it has 6 Te at 3.12 to 3.35 Å, and one Sn atom has moved 4.1 Å away from it.", "At a charge of +2 it or the atoms near it can rearrange, but the best such structure that was found misses being stable by 0.23 eV where it comes nearest: it has 6 Te at 3.11 to 3.37 Å and 1 Sn at 3.70 Å, and one Sn atom has moved 3.7 Å away from it.", "These energies put the crystal 58 meV per atom above its competing phases of other formulas, so it is taken as level with them, which narrows the chemical potentials' range or fixes them. From its element at 0 K, whatever else that would form, it costs 0.41 eV less.", "No run was made at a negative charge, since the search stops where PBEsol shows no level of the defect's own for more electrons, so such a state isn't ruled out. Not every starting structure settled in the search for a distortion that traps an electron at a charge of +2, so a lower state at a charge of +1 may have been missed. At charges of +2 and 0, eight of the structures began with this Pb exchanged with a nearby Sn. Low-lying results were relaxed at neighbouring charges too. The promising ones were relaxed with r²SCAN+rVV10 too, and were to count only where they lay over 0.05 eV below the best other structure. In VASP's runs with r²SCAN+rVV10, those led to a lower structure than the rest of the search did, by 0.38 eV at +2 and 0.38 eV at 0. At +2 and 0 this Pb has taken the place of one Sn, and lies 0.07 Å from that site. So the defect is there really Pb on Sn's site, with an interstitial Sn 3.70 to 4.15 Å away. At 0 that Sn has 3 Pb at 2.90 to 3.29 Å and 4 Te at 2.91 to 3.49 Å. No barrier between the forms was calculated, so a higher one may persist, with other levels. The distortions that might trap a carrier at +2 were sought only on the Pb and the atoms nearest it, which needn't include the displaced Sn. Once this Pb has the site of one Sn, and that atom lies about 4.6 Å away or more, the two are taken as separate defects, and aren't counted here. Those may together cost less.", "No growth is in equilibrium with so unstable a crystal. Its own atoms' chemical potentials are on average 0.06 eV higher than those that are used, and one element's may be many times that, which would shift the formation energies, but not the levels.", "The remaining notes are on the crystal's structure and ground state.", "Another structure of this formula, one from the Materials Project in space group R-3m, lies 53 meV per atom below the crystal."]}, "run_times": {"this_property": ["Our DFT code, r²SCAN single point, 2 runs (4 atoms): 5 s (75 k-points) and 8 s (338 k-points) on 4 vCPUs (AMD EPYC).", "Our DFT code, r²SCAN single point with band energies, 5 runs (4 atoms, 196 k-points): from 5 s (bands at 4 k-points) to 13 s (bands at 99 k-points) on 4 vCPUs (AMD EPYC), summing to 41 s.", "Our DFT code, HSE06 single point with band energies (4 atoms, 108 k-points, bands at 9 k-points): 86 s on 16 vCPUs (AMD EPYC).", "Our DFT code, r²SCAN DFPT Γ-point phonons, permittivity and Born charges with their ground state (4 atoms, 196 k-points, 784-point k-mesh for the density and further k-points of its own for the field's response): 44 s on 16 vCPUs (AMD EPYC).", "pydefect, finite-size charge corrections, 20 runs: 2 to 5 s each on 4 vCPUs, summing to 65 s.", "Its runs, timed or not, include those on the perfect crystal, and any on an element, but not those behind its hull of competing phases."]}}